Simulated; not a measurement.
{"material": "amorphous Nb₂O₅", "defect": "N in place of O", "method": "These results are calculated by density functional theory, in the hybrid HSE06 unless a key names another functional. The film is modelled by 6 periodic cells, with no surface, which were chosen from 8 for a low energy and a wide gap. First the learned potential PET-MAD-S 1.6 quenched them from the melt at about 60 K/ps, with springs to keep hot anions from pairing. r²SCAN then aged each by keeping whichever of over 100 local disturbances lowered it, and r²SCAN+rVV10 relaxed it to zero stress. Plain r²SCAN then relaxed its atoms once more. Each site is a random O atom of a cell. The film only relaxes about the defect, and isn't melted or annealed with it, so an impurity that was there during growth may be bonded otherwise. Our plane-wave PAW DFT code relaxed each charge at fixed volume and spin, first in r²SCAN (500 eV) from distorted starts and from the neighbouring charges' structures, and then in HSE06 (450 eV) from the best of those, at Γ. Spin–orbit coupling and zero-point motion are left out. Charged cells have Kumagai and Oba's correction, and vertical levels that of Gake et al., both in our own code, with the film's dielectric constants from perturbation theory in r²SCAN, at Γ in one to three of its cells.", "known_error": "In our tests, mostly on vacancies, H and main-group guests in oxides and nitrides, a site's thermodynamic level in HSE06 moved by 0.05 eV in VASP at the same structures (root mean square), by 0.2 in a cell four times as large, and by 0.2 with 60% more starts, which moved a mean of six sites by 0.1. Most hardly moved, and a few by 1 eV or more. Those starts moved HSE06's vertical levels by 0.4 eV, and formation energies in both HSE06 and r²SCAN by 0.2, apart from two sites in Si₃N₄. Where we compared them, HSE06's gaps of such cells lay from about 1.5 eV under measured ones (SiO₂ and AlN) to about 1 over (Nb₂O₅), so whether a level near an edge is in a real film's gap isn't settled.", "check_against_measurements": "In HSE06, eleven vertical levels in amorphous oxides were 0.9 eV from measured absorption, photoemission and detrapping energies (root mean square), which misses our bar of 0.6, though an absorption also has the attraction that these leave out. The error in a change was 1.2 eV, against 2.1 for predicting none. HSE06's thermodynamic levels in two silicate glasses failed against redox potentials in melts: under 80% of pairs were in order, and changes were worse than predicting none. A melt compensates each charge and these cells don't, and the errors follow the defect's charge, by about 1 eV for each unit.", "warnings": ["Some of these results are doubtful; see the notes after them."], "definitions": "A level is the Fermi level at which two relaxed charges are equal in energy, whatever barrier lies between them. A vertical level keeps the atoms of its first charge, and has no attraction between electron and hole. Each method's edges are its own highest filled and lowest empty levels of the same cell with nothing added. They can be tail states, and they and the film's own traps can lie on the miscoordinated atoms that a fast quench leaves. U is the level at which a charge gains an electron less that at which it loses one. It is given only at sites where every carrier is on or beside the defect, so its mean needn't be the difference of the mean levels. A carrier counts as spread if under about half of it lies in a sphere of 15 atoms' volume. So small a cell can't hold a shallow, hydrogen-like state. A state with no unpaired electron is spin-restricted. Each method has its own state of each charge, which is the lowest that it found, except that one with a spread carrier has to be 0.7 eV lower to count, and one with a carrier trapped elsewhere 0.5 eV. Charges that weren't tried can be lower, as the film itself can trap further carriers. A bond is any contact within 0.45 Å of the covalent radii's sum that no third atom bridges at over 80°. Formation energies have the Fermi level at the method's own valence edge, and exchange atoms with N₂ molecules and O₂ molecules. They leave out what the glass itself gained, where undoing the defect shows a gain. An atom's spin or share is that in its Voronoi cell.", "charges_tried": ["+1", "0", "−1"], "site": "2 of 6", "place_angstrom": [0.27, 8.11, 9.55], "bonds_of_the_O_that_was_there_in_r2scan": "Nb at 1.84, Nb at 2.17, Nb at 2.36 Å", "the_host_cells_atoms_by_number_of_bonds_in_r2scan": {"Nb": {"4": 1, "5": 5, "6": 20, "7": 4}, "O": {"2": 50, "3": 23, "4": 2}}, "structure_before_relaxing_made_from_the_r2scan_host": {"lattice_angstrom": [[11.391, -0.51, 0.042], [-0.488, 11.584, 0.526], [0.043, 0.534, 10.915]], "positions_angstrom": {"Nb1": [5.26, 10.96, 2.83], "Nb2": [8.76, 9.0, 11.28], "Nb3": [1.95, 8.01, 8.81], "Nb4": [6.69, 5.4, 1.23], "Nb5": [4.83, 7.76, 6.17], "Nb6": [0.37, 0.76, 4.22], "Nb7": [-0.12, 10.13, 8.88], "Nb8": [10.24, 8.6, 3.94], "Nb9": [6.65, 6.08, 8.39], "Nb10": [3.52, 9.68, 0.13], "Nb11": [10.43, 5.07, 1.25], "Nb12": [1.67, 3.04, 1.54], "Nb13": [6.79, 10.19, 5.58], "Nb14": [8.67, 8.37, 7.57], "Nb15": [6.38, 10.34, 8.86], "Nb16": [2.92, 10.44, 4.98], "Nb17": [6.58, 2.56, 7.84], "Nb18": [9.64, 4.57, 8.52], "Nb19": [7.45, 6.84, 4.54], "Nb20": [3.63, 2.32, 9.85], "Nb21": [2.87, 5.06, 4.37], "Nb22": [8.82, 2.01, 4.93], "Nb23": [0.56, 8.46, 0.79], "Nb24": [5.5, 2.83, 3.35], "Nb25": [8.36, 11.47, 2.32], "Nb26": [11.1, 1.34, 9.71], "Nb27": [10.67, 5.27, 5.07], "Nb28": [3.59, 5.12, 7.64], "Nb29": [3.33, 1.75, 6.16], "Nb30": [3.07, 6.44, 1.17], "O31": [2.12, 3.67, 3.23], "O32": [10.57, 5.36, 3.07], "O33": [6.5, 6.59, 6.31], "O34": [5.41, 2.52, 9.53], "O35": [3.23, 4.17, 9.18], "O36": [8.13, 2.49, 6.68], "O37": [4.93, 9.71, 1.4], "O38": [3.04, 1.72, 8.12], "O39": [1.25, 2.47, 10.36], "O40": [4.11, 1.92, 4.41], "O41": [6.8, 0.62, 8.24], "O42": [-0.38, 12.03, 8.93], "O43": [7.72, 4.2, 8.6], "O44": [3.11, 11.46, 6.59], "O45": [9.39, 8.85, 9.34], "O46": [6.4, 5.88, 10.19], "O47": [10.06, 7.05, 0.84], "O48": [3.05, 3.86, 6.32], "O49": [1.02, 10.76, 4.89], "O50": [2.6, 4.69, 0.88], "O51": [3.16, 7.76, 10.23], "O52": [10.87, 7.31, 5.12], "O53": [7.07, 10.4, 3.59], "O54": [5.46, 1.19, 2.3], "O55": [9.95, 3.49, 4.77], "O56": [3.2, 8.7, 5.53], "O57": [7.1, 2.83, 4.18], "O58": [0.13, 9.07, 2.55], "O59": [9.91, 10.48, 4.14], "O60": [1.52, 9.55, 7.83], "O61": [5.31, 2.24, 6.65], "O62": [1.63, 9.46, -0.65], "O63": [8.53, 4.79, 1.21], "O64": [10.33, 0.9, 5.34], "O65": [8.23, 8.64, 5.63], "O66": [2.51, 8.48, 1.42], "O67": [8.92, 9.64, 1.8], "O68": [7.43, 10.2, 10.33], "O69": [8.78, 7.67, 3.35], "O70": [0.76, 1.55, 2.6], "O71": [7.28, 0.09, 0.97], "O72": [0.87, 6.56, 0.96], "O73": [1.09, 5.4, 5.1], "O74": [6.99, 8.11, 8.61], "O75": [4.61, 4.4, 3.96], "O76": [5.0, 10.75, 4.81], "O77": [10.25, 2.72, 8.81], "O78": [8.63, 6.44, 7.97], "O79": [8.7, 5.75, 5.27], "O80": [7.81, 10.2, 7.48], "O81": [2.1, 6.42, 7.87], "O82": [5.89, 3.76, 1.67], "O83": [7.66, 0.34, 5.22], "O84": [1.57, 1.62, 5.44], "O85": [11.38, 3.4, 1.16], "O86": [4.6, 9.93, 9.5], "O87": [5.85, 8.23, 4.63], "O88": [6.75, 5.88, 3.15], "O89": [10.29, 5.29, 10.01], "O90": [3.28, 10.69, 3.16], "O91": [3.26, 12.01, 11.03], "O92": [10.66, 4.99, 7.04], "O93": [3.22, 2.21, 0.83], "O94": [5.49, 4.56, 7.73], "O95": [4.72, 6.9, 8.0], "O96": [9.01, 1.27, 3.03], "O97": [2.77, 6.39, 3.11], "O98": [7.49, 7.8, 11.74], "O99": [4.89, 6.36, 1.27], "O100": [3.78, 6.2, 5.74], "O101": [10.0, 0.47, 0.26], "O102": [10.79, 9.83, 10.94], "O103": [10.41, 9.2, 7.25], "O104": [5.49, 9.49, 6.96], "N105": [0.27, 8.11, 9.55]}}, "gap_in_hse06_ev": 4.24, "gap_in_r2scan_ev": 3.14, "levels": [{"charges": "+1/0", "above_valence_edge_in_hse06_ev": 2.97, "below_conduction_edge_in_hse06_ev": 1.27, "above_valence_edge_in_r2scan_ev": 2.02}, {"charges": "0/−1", "above_valence_edge_in_hse06_ev": 1.77, "below_conduction_edge_in_hse06_ev": 2.47, "above_valence_edge_in_r2scan_ev": 1.05}, {"charges": "+1/−1", "above_valence_edge_in_hse06_ev": 2.37, "below_conduction_edge_in_hse06_ev": 1.87, "above_valence_edge_in_r2scan_ev": 1.53}], "vertical_levels": [{"from_charge": "0", "to_charge": "+1", "above_valence_edge_in_hse06_ev": 0.19, "below_conduction_edge_in_hse06_ev": 4.05}, {"from_charge": "0", "to_charge": "−1", "above_valence_edge_in_hse06_ev": 3.41, "below_conduction_edge_in_hse06_ev": 0.83}, {"from_charge": "−1", "to_charge": "0", "above_valence_edge_in_hse06_ev": 0.35, "below_conduction_edge_in_hse06_ev": 3.9}], "u_by_charge_in_hse06_ev": {"0": -1.2}, "gained_by_the_glass_itself_in_hse06_ev": 0.04, "gained_by_the_glass_itself_in_r2scan_ev": 0.14, "states_in_hse06": [{"charge": "+1", "unpaired_electrons": 0, "carriers": "on or beside the defect", "lowest_of_the_charges_tried_at_fermi_levels": "below 2.37 eV", "formation_energy_in_hse06_ev": 1.81, "formation_energy_in_r2scan_ev": 2.69, "correction_included_in_hse06_ev": 0.07, "bonds_of_the_added_N": "O at 1.47, Nb at 2.02, Nb at 2.12, Nb at 2.27 Å", "new_bonds_between_anions": ["O62–N105 at 1.47 Å"], "unpaired_electrons_tried_in_either_method": [0, 2], "starts": {"HSE06": 1, "r²SCAN": 18}, "largest_force_ev_per_angstrom": 0.046, "relaxed_positions_of_atoms_that_moved_over_0.15_angstrom": {"Nb3": [2.66, 7.71, 8.72], "Nb5": [4.66, 7.84, 6.17], "Nb7": [-0.35, 10.22, 8.98], "Nb10": [3.65, 9.61, 0.18], "Nb16": [2.99, 10.43, 4.74], "Nb28": [3.61, 4.94, 7.63], "Nb29": [3.35, 1.59, 6.17], "O33": [6.3, 6.64, 6.36], "O34": [5.39, 2.37, 9.54], "O35": [3.27, 3.99, 9.14], "O44": [3.07, 11.36, 6.48], "O49": [1.09, 10.77, 4.75], "O51": [3.43, 7.96, 10.42], "O56": [3.35, 8.68, 4.87], "O60": [3.12, 8.68, 7.3], "O62": [1.56, 9.48, -0.98], "O81": [2.06, 6.1, 8.17], "O90": [3.36, 10.86, 2.98], "O91": [3.12, 11.86, 10.99], "O95": [4.56, 6.78, 8.14], "O100": [3.62, 6.23, 5.83], "N105": [0.98, 8.77, 9.45]}}, {"charge": "0", "unpaired_electrons": 1, "carriers": "on or beside the defect", "formation_energy_in_hse06_ev": 4.78, "formation_energy_in_r2scan_ev": 4.7, "bonds_of_the_added_N": "Nb at 1.99, Nb at 2.01, Nb at 2.32 Å", "atoms_with_most_spin": [{"atom": "N105", "spin": 0.66}, {"atom": "O62", "spin": 0.3, "from_the_added_atom_angstrom": 2.1, "bonds": "Nb at 2.10, Nb at 2.18, Nb at 2.20 Å"}], "unpaired_electrons_tried_in_either_method": [1], "starts": {"HSE06": 1, "r²SCAN": 18}, "largest_force_ev_per_angstrom": 0.02, "relaxed_positions_of_atoms_that_moved_over_0.15_angstrom": {"Nb3": [2.38, 7.71, 8.76], "Nb5": [4.66, 7.82, 6.25], "Nb7": [-0.3, 10.2, 9.04], "Nb16": [2.98, 10.42, 4.81], "Nb28": [3.66, 4.95, 7.63], "O33": [6.34, 6.63, 6.35], "O35": [3.34, 4.03, 9.18], "O51": [3.32, 7.87, 10.36], "O56": [3.34, 8.67, 4.96], "O60": [3.08, 8.62, 7.39], "O62": [1.57, 9.57, -0.78], "O81": [2.07, 6.03, 8.15], "O90": [3.31, 10.85, 3.05], "O95": [4.65, 6.73, 8.1], "O100": [3.63, 6.22, 5.84], "N105": [0.61, 8.42, 9.34]}}, {"charge": "−1", "unpaired_electrons": 0, "lowest_of_the_charges_tried_at_fermi_levels": "above 2.37 eV", "formation_energy_in_hse06_ev": 6.55, "formation_energy_in_r2scan_ev": 5.75, "correction_included_in_hse06_ev": 0.04, "bonds_of_the_added_N": "Nb at 1.87, Nb at 1.93, Nb at 2.43 Å", "unpaired_electrons_tried_in_either_method": [0, 2], "starts": {"HSE06": 1, "r²SCAN": 13}, "largest_force_ev_per_angstrom": 0.016, "relaxed_positions_of_atoms_that_moved_over_0.15_angstrom": {"Nb3": [2.41, 7.79, 8.79], "Nb5": [4.63, 7.76, 6.23], "Nb7": [-0.38, 10.19, 8.98], "Nb10": [3.62, 9.56, 0.3], "Nb16": [2.98, 10.4, 4.82], "Nb20": [3.94, 2.1, 9.89], "Nb21": [2.8, 4.85, 4.47], "Nb23": [0.66, 8.57, 0.75], "Nb28": [3.63, 4.95, 7.72], "Nb29": [3.39, 1.57, 6.21], "Nb30": [3.05, 6.43, 1.34], "O33": [6.34, 6.63, 6.34], "O34": [5.67, 2.54, 9.56], "O35": [3.4, 3.94, 9.19], "O37": [4.99, 9.52, 1.61], "O38": [3.25, 1.52, 8.24], "O39": [1.01, 2.57, 10.55], "O51": [3.32, 8.01, 10.41], "O55": [9.83, 3.55, 4.66], "O56": [3.32, 8.64, 4.93], "O59": [10.0, 10.43, 4.26], "O60": [3.13, 8.6, 7.37], "O62": [1.78, 9.96, -0.03], "O66": [2.56, 8.37, 1.62], "O72": [0.94, 6.65, 0.75], "O81": [2.08, 6.05, 8.27], "O89": [10.34, 5.42, 9.95], "O90": [3.26, 10.84, 3.05], "O91": [3.85, 12.0, 11.22], "O95": [4.65, 6.72, 8.14], "O97": [2.79, 6.22, 3.19], "O100": [3.63, 6.19, 5.85], "O101": [9.78, 0.48, 0.14], "N105": [0.83, 8.79, 9.26]}}], "notes_on_the_results": {"warnings": ["A later check found that this learned potential's quench tends to leave Nb₂O₅ too open. We haven't tested how that affects the defects."]}}